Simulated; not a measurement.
{"formula": "Ba3MgSi2", "space_group": "Ibam", "property": "lattice thermal conductivity", "of": {"temperature_K": 300}, "method": {"name": "the phonons' Boltzmann equation with three-phonon, four-phonon and isotope scattering, and wave-like tunnelling between branches, on forces from r²SCAN", "program": "The DFT code, phono3py 4.13 and FourPhonon 1.3, with our own scripts for the force constants", "known_error": "In our test of r²SCAN near 300 K on 44 crystals that are bonded in three dimensions, it lay typically 13% above single crystals' measured values and 50% above polycrystals', and one in ten was off by a factor of 2."}, "notes": ["Ba and Mg are ordered here on sites with like surroundings, over which a real sample may mix them at random. The conductivity is the ordered model's. Scattering by disorder is left out, so the disordered alloy's may be several times lower, above all where it mixes unlike masses.", "The conductivity is a mean over directions, for the perfect lattice as it is at 0 K, whether or not that survives to this temperature.", "The force constants were fitted to the forces in 118 randomly displaced supercells, without the long-range forces of Born charges, for which the crystal's gap in r²SCAN is too narrow.", "The strongest bonds set the cubic forces' share, which says little of a loosely held atom.", "The carriers' medians are weighted by the heat that each mode carries, and that of the free path needn't be the product of the other two. These medians follow whichever modes still carry the heat, so more scattering can raise them.", "Branches are counted from the lowest at each wavevector.", "The phonons' mesh has 810 wavevectors, and a listed mode's share of the heat is that of all its equivalent wavevectors together. The modes nearest Γ also stand for the longer waves that the mesh misses, so their shares, and those of the lowest frequencies, depend on the mesh.", "Tunnelling between branches is in the conductivity, and is left out of the shares of the heat and of the medians.", "An element's sites are numbered in the order in which the structure lists them.", "Wavevectors q are in the reciprocal axes of the conventional cell."], "caution": "The crystal's structure or ground state is in some doubt; see the notes after the results.", "structure": {"cell": {"a": 7.806, "b": 15.335, "c": 6.966}, "sites": [["Ba", "4a", 0, 0, 0.25], ["Ba", "8j", 0.1877, 0.3197, 0], ["Mg", "4b", 0.5, 0, 0.25], ["Si", "8j", 0.207, 0.6067, 0]], "relaxed_in": "r²SCAN", "starting_structure": "a calculated one from the Alexandria database"}, "values": {"conductivity_W_per_m_K": 1.5, "conductivity_by_axis_W_per_m_K": {"a": 1.3, "b": 1.4, "c": 1.7}, "isotopically_pure_conductivity_W_per_m_K": 1.5, "conductivity_in_100_nm_grains_W_per_m_K": 1.1, "conductivity_by_axis_within_one_100_nm_grain_W_per_m_K": {"a": 0.94, "b": 0.95, "c": 1.4}, "frequency_below_which_heat_is_carried_in_100_nm_grains_cm-1": {"50%": 40, "90%": 87}, "percent_of_heat_by_the_lowest_three_branches_in_100_nm_grains": 57, "lattice_thermal_diffusivity_mm2_per_s": 1.3, "isochoric_heat_capacity_MJ_per_m3_K": 1.14, "heat_carriers": {"median_free_path_nm": 23, "median_speed_km_per_s": 1.6, "median_lifetime_ps": 15, "percent_of_heat_capacity_that_carries_half_the_heat": 1.2}, "frequency_below_which_heat_is_carried_cm-1": {"50%": 33, "90%": 77}, "percent_of_heat_by_frequency_cm-1": {"0 to 20": 26, "20 to 40": 36, "40 to 60": 17, "60 to 80": 12, "80 to 100": 4, "100 to 120": 0, "120 to 140": 1, "over 140": 5}, "percent_of_heat_by_branch": {"1": 21, "2": 20, "3": 26, "4": 2, "5": 3, "6": 3, "7 to 36": 25}, "modes_that_carry_the_most_heat": [{"branch": 3, "at": "q = (0, 1/5, 0)", "equivalent_wavevectors": 2, "frequency_cm-1": 15, "speed_km_per_s": 3.3, "lifetime_ps": 120, "percent_of_heat": 3.8}, {"branch": 3, "at": "q = (1/9, 0, 0)", "equivalent_wavevectors": 2, "frequency_cm-1": 15, "speed_km_per_s": 3.1, "lifetime_ps": 92, "percent_of_heat": 2.8}, {"branch": 3, "at": "q = (1/9, 1/5, 1/9)", "equivalent_wavevectors": 8, "frequency_cm-1": 29, "speed_km_per_s": 3.1, "lifetime_ps": 20, "percent_of_heat": 2.0}, {"branch": 3, "at": "q = (1/9, 1/5, 0)", "equivalent_wavevectors": 4, "frequency_cm-1": 23, "speed_km_per_s": 3.4, "lifetime_ps": 29, "percent_of_heat": 1.8}, {"branch": 3, "at": "q = (1/9, 0, 1/9)", "equivalent_wavevectors": 4, "frequency_cm-1": 24, "speed_km_per_s": 3.1, "lifetime_ps": 26, "percent_of_heat": 1.5}, {"branch": 2, "at": "q = (0, 1/5, 0)", "equivalent_wavevectors": 2, "frequency_cm-1": 10, "speed_km_per_s": 2.2, "lifetime_ps": 110, "percent_of_heat": 1.5}, {"branch": 1, "at": "q = (1/9, 1/5, 0)", "equivalent_wavevectors": 4, "frequency_cm-1": 10, "speed_km_per_s": 1.5, "lifetime_ps": 110, "percent_of_heat": 1.4}, {"branch": 3, "at": "q = (0, 1/5, 1/9)", "equivalent_wavevectors": 4, "frequency_cm-1": 24, "speed_km_per_s": 3.3, "lifetime_ps": 22, "percent_of_heat": 1.4}], "heat_capacity_weighted_anharmonic_linewidth_percent_of_frequency": 2.2, "cubic_forces_at_classical_thermal_displacements_percent_of_harmonic": 21, "four_phonon_percent_of_heat_carrying_phonons_scattering": 9, "tunnelling_percent_of_conductivity": 7}, "ground_state": {"method": "r²SCAN", "program": "dft", "energy_above_hull_meV_per_atom": 77, "magnetic_order": "none"}, "notes_on_the_results": {"notes": ["The conductivity would be 10% higher without four-phonon scattering, and 1% lower in the relaxation-time approximation.", "Our own correction for the longest sound waves, which phono3py's mesh samples poorly, gives 10% of the conductivity.", "The grains' walls are taken to scatter every phonon. The conductivity in grains includes 0.11 W/(m K) of tunnelling, which was calculated again with the walls' scattering added to the modes' widths. The values by axis within one grain include tunnelling.", "Tunnelling isn't calculated again for the mean values without four-phonon scattering and with one isotope of each element, but is held at 0.11 W/(m K).", "By the fitted force constants, the lowest optical mode at Γ is 46 cm⁻¹, moving the atoms mostly along b, with 84% of its kinetic energy on Ba (84% on Ba2) and 10% on Si; and the lowest mode of the waves that double the cell, at q = (1/2, 1/2, 0), is 26 cm⁻¹, with 94% of its kinetic energy on Ba (57% on Ba2 and 37% on Ba1). Under 40 cm⁻¹ the fit can be off by tens of cm⁻¹, and can hide a weak instability. A mode can be low because its atoms are heavy, so these shares needn't show which atom is held most loosely.", "A separate calculation of its harmonic spectrum, by frozen waves, found no imaginary mode at its own wavevectors.", "The remaining notes are on the crystal's structure and ground state.", "In r²SCAN, a gap as narrow as this crystal's is often half the real one, or less."]}, "run_times": {"this_property": ["Drawing of randomly displaced supercells: 1 s on 4 vCPUs (AMD EPYC).", "r²SCAN single point, 122 runs: from 15 s (36 atoms, 18 k-points) to 2.1 min (60 atoms, 40 k-points) on 16 vCPUs, summing to 83 min.", "phono3py and FourPhonon, phonon Boltzmann transport with three-phonon scattering and randomly sampled four-phonon processes, after a fit of force constants to given forces (12 atoms, 810 three-phonon q-points): 4.1 min on 16 vCPUs (AMD EPYC).", "Together these used 23 vCPU-hours."]}}